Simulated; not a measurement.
{"formula": "SnVO4", "space_group": "I4_1md", "property": "piezoelectric response", "method": {"name": "r²SCAN+U (U = 1 eV on V), from the Berry phases and stresses of strained cells, the Born charges and the vibrations at Γ, at 0 K, with those charges from Berry phases, and with the electronic permittivity in HSE06, in its magnetic order and averaged over that order's domains", "program": "dft", "known_error": "In our tests of r²SCAN on three crystals like wurtzite, d₃₃ was 2 to 20% from the measured one, and a soft crystal's coefficients, or those whose electrons' and atoms' parts largely cancel, can be much further off; none of those tests was on a magnet."}, "notes": ["Perturbation theory here doesn't take r²SCAN with spin, so the electronic permittivity, on which k² and g rest in part, is HSE06's. In our tests HSE06's electronic permittivity was 5% below the measured one in MnO, and 7 to 25% below PBEsol+U's in four oxides.", "The coefficients are the independent ones of one structural domain, in Voigt's notation, with x along a and y in the plane of a and b. e is for a held strain, and d for a free crystal.", "The values leave out spin–orbit coupling.", "The remaining notes are on the crystal's structure and ground state.", "r²SCAN+U can choose the wrong magnetic order, or give one to a crystal that really has none.", "A U can give moments to a compound with one d electron that really has none, as it does the metal SrVO₃, and VO₂, whose ions really pair."], "values": {"largest_longitudinal_e_C_per_m2": 1.65, "largest_longitudinal_d_pC_per_N": 7.7, "largest_shear_d_pC_per_N": 20.4, "size_of_hydrostatic_d_pC_per_N": 1.2, "largest_longitudinal_g_mV_m_per_N": 16.1, "largest_thickness_coupling_k2_percent": 1.3, "largest_shear_thickness_coupling_k2_percent": 2.6, "largest_clamped_film_e31f_C_per_m2": 3.01, "largest_harvesting_figure_GPa": 7.4, "e_C_per_m2": {"e15": 2.4, "e31": -0.02, "e33": -1.13}, "d_pC_per_N": {"d15": 20.4, "d31": 1.2, "d33": -3.6}, "elastic_constants_GPa": {"C11": 465, "C12": 25.5, "C13": 171, "C33": 433, "C44": 118, "C66": 42.9}}, "structure": {"cell": {"a": 6.512, "c": 6.206}, "sites": [["Sn", "4a", 0, 0, 0], ["V", "4a", 0, 0, 0.4977], ["O", "8b", 0, 0.1907, 0.2625], ["O", "8b", 0, 0.2028, 0.7421]], "relaxed_in": "r²SCAN+U (U = 1 eV on V)", "starting_structure": "a calculated one from the Alexandria database"}, "ground_state": {"method": "r²SCAN+U", "program": "dft", "energy_above_hull_meV_per_atom": 37, "magnetic_order": "antiferromagnetic"}, "notes_on_the_results": {"notes": ["The longitudinal e is largest in size along any direction 59° from c, at +1.65 C/m². Of that, +0.08 comes from the electrons with the atoms held, and +1.57 from the atoms' shifts, to which the vibration at 93 cm⁻¹ (67% O and 27% V, by kinetic energy) gives +1.99.", "A plate's most nearly longitudinal thickness vibration has a coupling k² of up to 1.3%, with the plate's normal along c. Along it, the static permittivity with the cell held is 24.5, and the stiffness against stretching is 433 GPa. A shear thickness vibration's k² is up to 2.6%, with the normal along any direction normal to c. Its motion is along (x, y, z) = (0.00, 0.00, 1.00) if the normal lies along x, with an e of 2.40 C/m² in size and a stiffness at zero field of 118 GPa. The static permittivity along that normal is 203.", "In a film that its substrate holds in the plane, the transverse coefficient e₃₁,f, which is the charge on its faces for a stretch in the plane, is up to 3.01 C/m² in size, with the film's normal along (x, y, z) = (0.83, 0.00, 0.55). With that normal, e₃₁,f is −3.01 C/m² for a stretch along (x, y, z) = (−0.55, 0.00, 0.83), against −0.56 for one across that. Of the −3.01, −0.12 comes from the electrons with the atoms held, and −2.89 from the atoms' shifts, which follow the vibration at 93 cm⁻¹ (67% O and 27% V, by kinetic energy). The harvesting figure e₃₁,f²/ε is up to 7.4 GPa, with the normal along (x, y, z) = (0.76, 0.00, 0.65), where e₃₁,f is 2.89 C/m² in size and the film's relative permittivity is 128.", "In size, the largest longitudinal d is 7.7 pC/N, along any direction 58° from c. The largest voltage coefficient g of a plate with electrodes on its faces, which is d over the free crystal's permittivity, both along its normal, is 16.1 mV m/N, along c. The largest shear coefficient of any cut is 20.4 pC/N in size, with the field along any direction normal to c, and the shear in a plane that contains the field. The hydrostatic coefficient, which is the polarisation that an equal pressure on all sides gives, is 1.2 pC/N in size. For a field along the polar axis, in whichever sense gives the larger result, the least of the three principal strain coefficients is −1.2 pC/N.", "For comparison, the crystal was relaxed again and calculated wholly in PBEsol, with a U of 2.4 eV on V. Its volume there is 0.2% larger. That gives a largest longitudinal e of 1.72 C/m² and d of 8.0 pC/N. That relaxation, and any run in PBEsol with phonons or Berry phases, count in this record's times, but not in its values.", "The remaining notes are on the crystal's structure and ground state.", "Another structure of this formula, one from the Materials Project in space group Cmmm, lies 13 meV per atom below the crystal."]}, "run_times": {"this_property": ["r²SCAN+U finite-difference Γ-point phonons with their ground state, 2 runs (24 atoms, spin-polarised): 57 min (96 k-points) and 2.8 h (360 k-points) on 16 vCPUs (AMD EPYC).", "r²SCAN+U single point with Berry-phase polarisation, 54 runs (24 atoms, spin-polarised): from 2.0 min (144 k-points) to 8.3 min (245 k-points) on 16 vCPUs, summing to 3.9 h.", "HSE06 single point (24 atoms, 32 k-points, spin-polarised): 4.3 min on 16 vCPUs (AMD EPYC).", "HSE06 DFPT permittivity and Born charges with their ground state (24 atoms, 32 k-points, spin-polarised): 40 min on 32 vCPUs (AMD EPYC).", "PBEsol+U single point, 4 runs (24 atoms, spin-polarised): from 14 s (18 k-points, light settings) to 68 s (32 k-points) on 4 vCPUs, summing to 2.1 min.", "PBEsol+U single point (24 atoms, 144 k-points, spin-polarised): 34 s on 16 vCPUs (AMD EPYC).", "PBEsol+U search for the lowest filling of the orbitals, 2 runs (24 atoms, 16 k-points, spin-polarised, light settings): 14 to 56 s each on 4 vCPUs (AMD EPYC).", "PBEsol+U relaxation (24 atoms, 32 k-points, spin-polarised, 8 steps): 71 s on 16 vCPUs (AMD EPYC).", "PBEsol+U single point with band energies, 2 runs (24 atoms, 144 k-points, spin-polarised): 35 s (bands at 50 k-points) and 54 s (bands at 89 k-points) on 16 vCPUs (AMD EPYC).", "PBEsol+U DFPT Γ-point phonons, permittivity and Born charges with their ground state (24 atoms, 96 k-points, 384-point k-mesh for the field's response in a reduced basis, spin-polarised): 1.8 h on 16 vCPUs (AMD EPYC).", "PBEsol+U single point with Berry-phase polarisation, 9 runs (24 atoms, 144 k-points, spin-polarised): 97 s to 3.0 min each on 16 vCPUs (AMD EPYC), summing to 20 min.", "Together these used 180 vCPU-hours."]}}